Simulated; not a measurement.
{"series": "Ions by the loss of H from SiH(SiH3)ₙ, in the gas", "what_changes": "the number of SiH3 ligands, n", "about": "These values are gathered from the members' own records, and the series may have further members that aren't given here. A pair of members is compared in the methods that have both. The methods disagree on it if two put it in opposite orders, each by more than any stated margin, and it's otherwise too close to tell if one is within that margin. Signs are counted likewise. A percentage is null where the mean size is within the margin. Agreement between methods doesn't show that they're right.", "quantities": [{"quantity": "the threshold at 0 K of dissociative attachment, with the electron on what is lost, in eV", "methods_and_checks": ["A threshold is the least energy that an electron has to bring for the parts at rest, with no barrier or resonance calculated, and a negative one means that the step gives out energy. Single points in PySCF, in a triple-zeta basis with diffuse functions (quadruple zeta for CCSD(T)), on ωB97X-D3(BJ) structures, with a shared spin–orbit shift and, unless the value is vertical, zero-point energy. A member may never have been made. Each ion has the lowest form that any start reached. Other isomers weren't searched for, and may lie lower. Thresholds of attachment aren't checked against measurements."], "members": [{"member": "e⁻ + SiH → Si + H⁻", "ωB97M-V": 2.33, "PBE0-D3(BJ)": 2.39, "r²SCAN-D4": 2.32, "B2GP-PLYP-D3(BJ)": 2.48, "CCSD(T)": 2.33}, {"member": "e⁻ + SiH3SiH → Si(SiH3) + H⁻", "ωB97M-V": 2.47, "PBE0-D3(BJ)": 2.46, "r²SCAN-D4": 2.39, "B2GP-PLYP-D3(BJ)": 2.59, "CCSD(T)": 2.47}, {"member": "e⁻ + SiH(SiH3)2 → Si(SiH3)2 + H⁻", "ωB97M-V": 2.19, "PBE0-D3(BJ)": 2.55, "r²SCAN-D4": 2.61, "B2GP-PLYP-D3(BJ)": 2.57, "CCSD(T)": 2.35}, {"member": "e⁻ + i-Si4H10 → Si(SiH3)3 + H⁻", "ωB97M-V": 2.83, "PBE0-D3(BJ)": 2.81, "r²SCAN-D4": 2.71, "B2GP-PLYP-D3(BJ)": 2.97, "CCSD(T)": 2.85}], "agreement": {"margin": 0.05, "all methods": {"on_each_member's_sign": {"agree": 4, "disagree": 0}, "on_each_pair's_order": {"agree": 4, "disagree": 2}}, "PBE0-D3(BJ) against ωB97M-V": {"on_each_member's_sign": {"agree": 4, "disagree": 0}, "on_each_pair's_order": {"agree": 4, "disagree": 2}, "mean_difference": 0.0975, "mean_absolute_difference_as_percent_of_the_mean_size": 4.6, "mean_absolute_difference_in_changes_between_members_as_percent_of_their_mean_size": 58.7}, "r²SCAN-D4 against ωB97M-V": {"on_each_member's_sign": {"agree": 4, "disagree": 0}, "on_each_pair's_order": {"agree": 4, "disagree": 2}, "mean_difference": 0.0525, "mean_absolute_difference_as_percent_of_the_mean_size": 6.4, "mean_absolute_difference_in_changes_between_members_as_percent_of_their_mean_size": 82.0}, "B2GP-PLYP-D3(BJ) against ωB97M-V": {"on_each_member's_sign": {"agree": 4, "disagree": 0}, "on_each_pair's_order": {"agree": 4, "disagree": 1, "too_close_to_tell": 1}, "mean_difference": 0.197, "mean_absolute_difference_as_percent_of_the_mean_size": 8.0, "mean_absolute_difference_in_changes_between_members_as_percent_of_their_mean_size": 38.3}, "CCSD(T) against ωB97M-V": {"on_each_member's_sign": {"agree": 4, "disagree": 0}, "on_each_pair's_order": {"agree": 5, "disagree": 0, "too_close_to_tell": 1}, "mean_difference": 0.045, "mean_absolute_difference_as_percent_of_the_mean_size": 1.8, "mean_absolute_difference_in_changes_between_members_as_percent_of_their_mean_size": 24.3}}}, {"quantity": "the threshold at 0 K of dissociative ionisation, in eV", "methods_and_checks": ["A threshold is the least energy that an electron has to bring for the parts at rest, with no barrier or resonance calculated, and a negative one means that the step gives out energy. Single points in PySCF, in a triple-zeta basis with diffuse functions (quadruple zeta for CCSD(T)), on ωB97X-D3(BJ) structures, with a shared spin–orbit shift and, unless the value is vertical, zero-point energy. A member may never have been made. Each ion has the lowest form that any start reached. Other isomers weren't searched for, and may lie lower. The check that follows covers only the members that are marked as within it. On 16 measured thresholds of dissociative ionisation (of halomethanes, three hydrides and three carbonyls), ωB97M-V is off by a mean of 0.25 eV (2.1%), which passes the limit of 3% that was set beforehand, as do its trends."], "members": [{"member": "e⁻ + SiH → Si⁺ + H + 2 e⁻", "ωB97M-V": 10.99, "PBE0-D3(BJ)": 11.17, "r²SCAN-D4": 11.3, "B2GP-PLYP-D3(BJ)": 10.99, "CCSD(T)": 11.16}, {"member": "e⁻ + SiH3SiH → Si(SiH3)⁺ + H + 2 e⁻", "ωB97M-V": 10.72, "PBE0-D3(BJ)": 10.81, "r²SCAN-D4": 10.95, "B2GP-PLYP-D3(BJ)": 10.7, "CCSD(T)": 10.84}, {"member": "e⁻ + SiH(SiH3)2 → Si(SiH3)2⁺ + H + 2 e⁻", "ωB97M-V": 10.8, "PBE0-D3(BJ)": 10.85, "r²SCAN-D4": 10.98, "B2GP-PLYP-D3(BJ)": 10.79, "CCSD(T)": 10.96}, {"member": "e⁻ + i-Si4H10 → Si(SiH3)3⁺ + H + 2 e⁻", "ωB97M-V": 10.73, "PBE0-D3(BJ)": 10.69, "r²SCAN-D4": 10.79, "B2GP-PLYP-D3(BJ)": 10.65, "CCSD(T)": 10.83}], "agreement": {"margin": 0.05, "all methods": {"on_each_member's_sign": {"agree": 4, "disagree": 0}, "on_each_pair's_order": {"agree": 4, "disagree": 0, "too_close_to_tell": 2}}, "PBE0-D3(BJ) against ωB97M-V": {"on_each_member's_sign": {"agree": 4, "disagree": 0}, "on_each_pair's_order": {"agree": 4, "disagree": 0, "too_close_to_tell": 2}, "mean_difference": 0.07, "mean_absolute_difference_as_percent_of_the_mean_size": 0.8, "mean_absolute_difference_in_changes_between_members_as_percent_of_their_mean_size": 79.5}, "r²SCAN-D4 against ωB97M-V": {"on_each_member's_sign": {"agree": 4, "disagree": 0}, "on_each_pair's_order": {"agree": 4, "disagree": 0, "too_close_to_tell": 2}, "mean_difference": 0.195, "mean_absolute_difference_as_percent_of_the_mean_size": 1.8, "mean_absolute_difference_in_changes_between_members_as_percent_of_their_mean_size": 90.9}, "B2GP-PLYP-D3(BJ) against ωB97M-V": {"on_each_member's_sign": {"agree": 4, "disagree": 0}, "on_each_pair's_order": {"agree": 5, "disagree": 0, "too_close_to_tell": 1}, "mean_difference": -0.0275, "mean_absolute_difference_as_percent_of_the_mean_size": 0.3, "mean_absolute_difference_in_changes_between_members_as_percent_of_their_mean_size": 28.4}, "CCSD(T) against ωB97M-V": {"on_each_member's_sign": {"agree": 4, "disagree": 0}, "on_each_pair's_order": {"agree": 5, "disagree": 0, "too_close_to_tell": 1}, "mean_difference": 0.137, "mean_absolute_difference_as_percent_of_the_mean_size": 1.3, "mean_absolute_difference_in_changes_between_members_as_percent_of_their_mean_size": 28.4}}}, {"quantity": "the threshold at 0 K of dissociative attachment, with the electron on what remains, in eV", "methods_and_checks": ["A threshold is the least energy that an electron has to bring for the parts at rest, with no barrier or resonance calculated, and a negative one means that the step gives out energy. Single points in PySCF, in a triple-zeta basis with diffuse functions (quadruple zeta for CCSD(T)), on ωB97X-D3(BJ) structures, with a shared spin–orbit shift and, unless the value is vertical, zero-point energy. A member may never have been made. Each ion has the lowest form that any start reached. Other isomers weren't searched for, and may lie lower. Thresholds of attachment aren't checked against measurements."], "members": [{"member": "e⁻ + SiH → Si⁻ + H", "ωB97M-V": 1.82, "PBE0-D3(BJ)": 1.53, "r²SCAN-D4": 1.48, "B2GP-PLYP-D3(BJ)": 1.73, "CCSD(T)": 1.64}, {"member": "e⁻ + SiH3SiH → Si(SiH3)⁻ + H", "ωB97M-V": 1.59, "PBE0-D3(BJ)": 1.2, "r²SCAN-D4": 1.11, "B2GP-PLYP-D3(BJ)": 1.43, "CCSD(T)": 1.44}, {"member": "e⁻ + SiH(SiH3)2 → Si(SiH3)2⁻ + H", "ωB97M-V": 1.0, "PBE0-D3(BJ)": 0.96, "r²SCAN-D4": 0.99, "B2GP-PLYP-D3(BJ)": 1.08, "CCSD(T)": 1.03}, {"member": "e⁻ + i-Si4H10 → Si(SiH3)3⁻ + H", "ωB97M-V": 1.05, "PBE0-D3(BJ)": 1.0, "r²SCAN-D4": 1.03, "B2GP-PLYP-D3(BJ)": 1.11, "CCSD(T)": 1.11}], "agreement": {"margin": 0.05, "all methods": {"on_each_member's_sign": {"agree": 4, "disagree": 0}, "on_each_pair's_order": {"agree": 5, "disagree": 0, "too_close_to_tell": 1}}, "PBE0-D3(BJ) against ωB97M-V": {"on_each_member's_sign": {"agree": 4, "disagree": 0}, "on_each_pair's_order": {"agree": 5, "disagree": 0, "too_close_to_tell": 1}, "mean_difference": -0.193, "mean_absolute_difference_as_percent_of_the_mean_size": 14.1, "mean_absolute_difference_in_changes_between_members_as_percent_of_their_mean_size": 43.0}, "r²SCAN-D4 against ωB97M-V": {"on_each_member's_sign": {"agree": 4, "disagree": 0}, "on_each_pair's_order": {"agree": 5, "disagree": 0, "too_close_to_tell": 1}, "mean_difference": -0.213, "mean_absolute_difference_as_percent_of_the_mean_size": 15.6, "mean_absolute_difference_in_changes_between_members_as_percent_of_their_mean_size": 57.7}, "B2GP-PLYP-D3(BJ) against ωB97M-V": {"on_each_member's_sign": {"agree": 4, "disagree": 0}, "on_each_pair's_order": {"agree": 5, "disagree": 0, "too_close_to_tell": 1}, "mean_difference": -0.0275, "mean_absolute_difference_as_percent_of_the_mean_size": 7.1, "mean_absolute_difference_in_changes_between_members_as_percent_of_their_mean_size": 29.0}, "CCSD(T) against ωB97M-V": {"on_each_member's_sign": {"agree": 4, "disagree": 0}, "on_each_pair's_order": {"agree": 5, "disagree": 0, "too_close_to_tell": 1}, "mean_difference": -0.06, "mean_absolute_difference_as_percent_of_the_mean_size": 7.7, "mean_absolute_difference_in_changes_between_members_as_percent_of_their_mean_size": 30.0}}}]}